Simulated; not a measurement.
{"formula": "RuGa", "space_group": "C2/m", "property": "orbital make-up of the electronic states", "method": {"name": "r²SCAN, with Löwdin's projections of the states", "program": "our DFT code", "known_error": "In our tests on 61 crystals, our DFT code and VASP agreed within 0.05 eV on a centre and 1 point on a share nine times in ten, but another choice of orbitals often changes a share by 10 to 60% of itself, and typically moves a centre by 0.1 eV, or by 0.3 for an early metal's d and 0.7 for a metal's p."}, "notes": ["Our DFT code projects the states on free atoms' orbitals, made orthogonal by Löwdin's method, and our own script averages over energy, so counts and shares are approximate.", "A shell's centre is the mean energy of the middle 80% of its filled states, over all its element's atoms, and its marks are the means around their 10% and 90% points. Its count includes its share of the bonds, so a formally empty shell has one too.", "Energies are from the Fermi level, and states are counted down to −12 eV, or −17 for Ga 4s and Ga 4p. A shell may have gaps between its marks, so its centre is a mean and needn't be a level. Weight in a distant band can pull a mark far out, and the centre too.", "Densities of states are of both spins, and are converged to about 5%, except beside narrow peaks and in dips. Those at the Fermi level are averaged over about 0.1 eV, so beside a steep edge they take in its tail.", "The rest of the states lies in shells that aren't named, such as most elements' outer s, or in no orbital, as between the atoms. Most metals' empty p shells aren't projected on, so their neighbours' counts and shares take in part of that weight."], "caution": "The crystal's structure or ground state is in some doubt; see the notes after the results.", "values": {"filled_shells": {"Ru 4d": {"electrons_per_atom": 7.4, "centre_eV": -2.38, "lower_mark_eV": -5.1, "upper_mark_eV": -0.5}, "Ga 4s": {"electrons_per_atom": 1.0, "centre_eV": -7.23, "lower_mark_eV": -9.8, "upper_mark_eV": -2.9}, "Ga 4p": {"electrons_per_atom": 2.0, "centre_eV": -4.13, "lower_mark_eV": -8.3, "upper_mark_eV": -1.3}}, "states_at_the_fermi_level_per_eV_per_atom": 0.37, "mean_states_per_eV_per_atom_in_ranges_from_the_fermi_level": {"−1.5 to 0 eV": 0.89, "−0.3 to 0 eV": 0.66, "0 to 0.3 eV": 0.39, "0 to 1.5 eV": 0.51}, "shares_at_the_fermi_level_percent": {"Ru 4d": 78, "Ga 4p": 15, "Ga 4s": 4, "the rest": 4}, "states_at_the_fermi_level_per_eV_per_atom_of_its_element": {"Ru 4d": 0.57, "Ga 4s": 0.027, "Ga 4p": 0.11}}, "structure": {"cell": {"a": 9.341, "b": 2.881, "c": 4.342, "beta": 108.52}, "sites": [["Ru", "4i", 0.1327, 0, 0.3047], ["Ga", "4i", 0.386, 0, 0.1999]], "relaxed_in": "r²SCAN", "starting_structure": "a calculated one from the Alexandria database"}, "ground_state": {"method": "r²SCAN", "program": "our DFT code", "energy_above_hull_meV_per_atom": 67, "magnetic_order": "none"}, "notes_on_the_results": {"notes": ["Within 1.5 eV of the Fermi level the density of states, per eV and atom and averaged over about 0.1 eV, is highest (1.16) at the lower end of that range. Within 1.5 eV of the Fermi level it is lowest (0.29) at the upper end of that range.", "The remaining notes are on the crystal's structure and ground state.", "Another structure of this formula, a measured one (COD 1523920) in space group Pm-3m, lies 63 meV per atom below the crystal."]}, "run_times": {"this_property": ["Our DFT code, r²SCAN single point with density of states (4 atoms, 1,521 k-points, 9,216-point k-mesh for the density of states): 23 s on 16 vCPUs (Intel Xeon)."]}}